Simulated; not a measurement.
{"formula": "SrNiGe2Si", "space_group": "I4mm", "property": "orbital make-up of the electronic states", "method": {"name": "r²SCAN, with Löwdin's projections of the states", "program": "our DFT code", "known_error": "In our tests on 61 crystals, our DFT code and VASP agreed within 0.05 eV on a centre and 1 point on a share nine times in ten, but another choice of orbitals often changes a share by 10 to 60% of itself, and typically moves a centre by 0.1 eV, or by 0.3 for an early metal's d and 0.7 for a metal's p."}, "notes": ["Our DFT code projects the states on free atoms' orbitals, made orthogonal by Löwdin's method, and our own script averages over energy, so counts and shares are approximate.", "A shell's centre is the mean energy of the middle 80% of its filled states, over all its element's atoms, and its marks are the means around their 10% and 90% points. Its count includes its share of the bonds, so a formally empty shell has one too.", "Energies are from the Fermi level, and states are counted down to −12 eV, or −17 for Ge 4s, Ge 4p and Si 3p. A shell may have gaps between its marks, so its centre is a mean and needn't be a level. Weight in a distant band can pull a mark far out, and the centre too.", "Densities of states are of both spins, and are converged to about 5%, except beside narrow peaks and in dips. Those at the Fermi level are averaged over about 0.1 eV, so beside a steep edge they take in its tail.", "The rest of the states lies in shells that aren't named, such as most elements' outer s, or in no orbital, as between the atoms. Most metals' empty p shells aren't projected on, so their neighbours' counts and shares take in part of that weight.", "The empty d shell of Sr is projected on for the shares, and not for the counts.", "The d shell of Sr is wide enough to take in part of the neighbours' states, so its weight at the Fermi level can be too high."], "values": {"filled_shells": {"Ni 3d": {"electrons_per_atom": 8.9, "centre_eV": -2.2, "lower_mark_eV": -3.5, "upper_mark_eV": -1.2}, "Ge 4s": {"electrons_per_atom": 1.6, "centre_eV": -8.38, "lower_mark_eV": -11.4, "upper_mark_eV": -2.6}, "Ge 4p": {"electrons_per_atom": 2.9, "centre_eV": -3.43, "lower_mark_eV": -8.1, "upper_mark_eV": -0.9}, "Si 3p": {"electrons_per_atom": 3.0, "centre_eV": -3.29, "lower_mark_eV": -8.2, "upper_mark_eV": -0.8}}, "states_at_the_fermi_level_per_eV_per_atom": 0.33, "mean_states_per_eV_per_atom_in_ranges_from_the_fermi_level": {"−1.5 to 0 eV": 0.52, "−0.3 to 0 eV": 0.33, "0 to 0.3 eV": 0.34, "0 to 1.5 eV": 0.23}, "shares_at_the_fermi_level_percent": {"Ge 4p": 34, "Ni 3d": 24, "Si 3p": 19, "Sr 4d": 10, "Ge 4s": 6, "the rest": 8}, "states_at_the_fermi_level_per_eV_per_atom_of_its_element": {"Sr 4d": 0.16, "Ni 3d": 0.39, "Ge 4s": 0.052, "Ge 4p": 0.28, "Si 3p": 0.32}}, "structure": {"cell": {"a": 4.323, "c": 9.809}, "sites": [["Sr", "2a", 0, 0, 0], ["Ni", "2a", 0, 0, 0.3577], ["Ge", "4b", 0, 0.5, 0.2484], ["Si", "2a", 0, 0, 0.5909]], "relaxed_in": "r²SCAN", "starting_structure": "a calculated one from the Open Quantum Materials Database"}, "ground_state": {"method": "r²SCAN", "program": "our DFT code", "energy_above_hull_meV_per_atom": 90, "magnetic_order": "none"}, "notes_on_the_results": {"notes": ["Within 1.5 eV of the Fermi level the density of states, per eV and atom and averaged over about 0.1 eV, is highest (0.78) at −1.40 eV. Within 1.5 eV of the Fermi level it is lowest (0.14) at +0.95 eV."]}, "run_times": {"this_property": ["Our DFT code, r²SCAN single point with density of states, 2 runs (5 atoms, 9×9×9 k-mesh, 17×17×17 k-mesh for the density of states): 52 to 53 s each on 4 vCPUs (AMD EPYC).", "Of these, the runs added for the analysis of the shells (methods run: r²SCAN) used 3.5 vCPU-minutes.", "Of these, the runs added for the analysis of the Fermi level (methods run: r²SCAN) used 3.5 vCPU-minutes.", "A calculation may also rest on runs that weren't added for it."]}}